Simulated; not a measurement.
{"formula": "BaPdPtGa2", "space_group": "P4/nmm", "property": "plasma frequency and Fermi velocity", "method": {"name": "r²SCAN", "program": "The DFT code and BoltzTraP2 26.3.1", "known_error": "In our tests on 28 metals, its plasma frequencies missed the measured ones by 13% in the median and were mostly too high, most of all in the magnets Fe and FeSn, at 1.7 and 2.6 times the measured."}, "notes": ["BoltzTraP2 interpolated the bands from 252 irreducible k-points. The sums over the Fermi surface are at 300 K, without spin–orbit coupling. The plasma frequency is Drude's, unscreened. All electrons are taken to have one mean free path λ, which isn't calculated. Correlations that make electrons heavier are left out."], "values": {"plasma_frequency_eV": 4.49, "rms_fermi_velocity_1e5_m_per_s": 5.48, "resistivity_times_mean_free_path_1e-16_ohm_m2": 14.1, "lowest_plasma_frequency_eV": 2.62, "highest_plasma_frequency_eV": 5.17, "resistivity_times_mean_free_path_along_best_axis_1e-16_ohm_m2": 10.4, "resistivity_times_mean_free_path_along_worst_axis_1e-16_ohm_m2": 46.4}, "structure": {"origin_choice": 2, "cell": {"a": 4.533, "c": 10.254}, "sites": [["Ba", "2c", 0.25, 0.25, 0.2461], ["Pd", "2a", 0.75, 0.25, 0], ["Pt", "2c", 0.25, 0.25, 0.6242], ["Ga", "2b", 0.75, 0.25, 0.5], ["Ga", "2c", 0.25, 0.25, 0.8825]], "relaxed_in": "r²SCAN", "starting_structure": "a calculated one from the Open Quantum Materials Database"}, "ground_state": {"method": "r²SCAN", "program": "dft", "energy_above_hull_meV_per_atom": 19, "magnetic_order": "none"}, "notes_on_the_results": {"notes": ["The plasma frequency is 5.17 eV in the ab plane and 2.62 along c, with a root mean square of 4.49. On their own k-mesh, these sums have 0.54 states per eV and atom at the Fermi level.", "The resistivity times λ is 10.4 × 10⁻¹⁶ Ω m² in the ab plane and 46.4 along c, with a harmonic mean of 14.1."]}, "run_times": {"this_property": ["r²SCAN single point with band energies (10 atoms, 216 k-points, bands at 50 k-points): 22 s on 4 vCPUs (AMD EPYC).", "r²SCAN single point with band energies, 4 runs (10 atoms, 216 k-points): from 12 s (bands at 105 k-points) to 32 s (bands at 320 k-points) on 16 vCPUs (AMD EPYC), summing to 90 s.", "BoltzTraP2, band interpolation and Boltzmann transport, 3 runs (10 atoms, 10 bands): from 5 s (252 irreducible k-points) to 9 s (105 irreducible k-points) on 4 vCPUs (AMD EPYC), summing to 23 s.", "Together these used 27 vCPU-minutes."]}}